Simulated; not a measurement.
{"material": "amorphous SiO₂/largely crystalline HfO₂ with an oxide layer of 50% Ba and 50% Y", "family": "dipole layers between amorphous silica and largely crystalline hafnia", "design": {"dopant": "Y", "codopant": "Ba", "share": 50}, "added_cations_1e14_per_cm2": {"Ba": 3.63, "Y": 3.63}, "method": "Learned potentials made this structure. NEP89 quenched the two films, and PET-MAD relaxed them, and then, with every mass set to 25 u, melted the middle of the stack at 5000 K, held it at 3200 K for 4.5 ps, cooled it to 1400 K in 9 ps and then to 100 K, and relaxed it. r²SCAN at 500 eV (PAW, Γ point, dipole correction) then relaxed it for up to 12 steps, towards 0.12 eV/Å. Atoms tagged 0 stayed where the potentials put them, and those tagged 2 moved as one body. The undoped stacks' and crystalline oxides' values were calculated beforehand in the DFT code, with the same PAW files. A threshold shift is the vacuum step of a blank, which is the same stack with a layer of HfO₂, less this stack's.", "check_against_measurements": "This method missed its check: for six elements, differences between mean shifts were 0.32 V off, where 0.25 was allowed and predicting no change gives 0.44. That supports a large change's direction, and not its size. The other quantities are unchecked. No measured shift was compared for Ba. Measured with Y alone, in other stacks: −0.14 V for 0.1 nm of its oxide, and −0.22 V for 0.7 nm (Zheng et al., IEEE Transactions on Electron Devices, 2022).", "limits": "There is no silicon channel, gate metal or fixed charge, and the layer was put at the interface by hand. The potentials have no explicit long-range electrostatics. PET-MAD's energies favour large dipoles more than r²SCAN's do, so it probably exaggerates differences between layers. The slab's free faces can set its gap. The melt's height is fixed by an assumed volume for each oxide, which the added thickness mostly repeats.", "note": "This is one small glass. Its step scatters from glass to glass by 0.6 to 1.2 V, depending on the layer, so only the mean of many is a prediction. A state's shares are as the DFT code divides it among the atoms, and another division would give other shares.", "zero_of_the_shifts": "The blank only adds HfO₂ to HfO₂, which should shift nothing, yet its vacuum step lies 0.26 ± 0.05 V from that of the stack with no layer, for an unknown cause. So the zero of these shifts is unsure by about that much, and those from the blank were mostly more negative than the measured ones.", "threshold_shift_of_all_cells_V": {"mean": -1.091, "standard_error": 0.063, "cells": 128, "mean_from_the_stack_with_no_layer": -0.827}, "r2SCAN": {"vacuum_step_hafnia_less_silica_eV": -0.307, "slab_gap_eV": 4.26, "highest_filled_state_shares": {"Si": 0.01, "O": 0.94, "Hf": 0.04, "Y": 0.01, "Ba": 0.01}, "lowest_empty_state_shares": {"Si": 0.2, "O": 0.68, "Hf": 0.06, "Y": 0.0, "Ba": 0.06}, "threshold_shift_V": -0.544, "largest_force_left_eV_per_angstrom": 0.084, "dopants": {"Ba": {"effective_coordination_number": 5.61, "oxygen_bond_angstrom": 2.706, "share_of_its_oxygens_on_Si": 0.7, "share_of_its_oxygens_on_Hf": 0.45}, "Y": {"effective_coordination_number": 6.18, "oxygen_bond_angstrom": 2.267, "share_of_its_oxygens_on_Si": 0.17, "share_of_its_oxygens_on_Hf": 0.89}}, "Si_O_Si_bridges": 42, "oxygens_on_one_Si": 12, "O_O_bonds": 0}, "structure_from_the_learned_potentials": {"cell_angstrom": [10.5, 10.5, 29.0], "elements": "Si O Si O O O O O O Si O O O O Si Si O Si O Si O O O O Si O Si Si O O Si O O Si Si Si O O O Si O Si O O O Si Si Si Si O O O O O O O O O O O Si Si O O Si O O Si O O O O O O O Hf Hf O O Hf O O O Hf O O Hf O Hf O O Hf O Hf O O Hf Hf O O Hf O O Hf O O O O Hf Hf Hf O O O O O Hf O Hf O O O O O O O O Hf Hf O O O Hf Hf Hf O O O O O O Hf Hf O Y Ba O Y Y Y O O O O Ba Ba O O O O Ba O", "tags": "000101000011010100011110011110011111011001010010000110010001110111100011112121111121212121212111112212112121222211122122222112111221221212221222111111111111111111", "positions_angstrom": [[9.522, 5.212, 6.273], [1.116, 10.161, 7.483], [8.882, 2.516, 6.266], [1.58, 10.016, 11.492], [2.77, 6.05, 5.44], [7.829, 3.87, 12.26], [8.828, 3.955, 5.489], [6.67, 3.954, 8.839], [2.35, 8.626, 5.558], [1.227, 9.735, 5.893], [0.404, 7.826, 12.418], [10.018, 5.328, 12.324], [7.623, 1.512, 5.999], [4.626, 8.115, 10.035], [9.323, 7.994, 6.212], [3.463, 4.47, 9.0], [2.025, 3.406, 5.178], [4.542, 7.228, 8.723], [2.175, 1.933, 7.228], [2.855, 0.418, 11.03], [8.719, 1.321, 10.215], [0.618, 1.802, 9.318], [2.86, 1.839, 11.723], [5.944, 7.46, 7.904], [6.15, 8.318, 6.524], [4.185, 10.148, 11.569], [9.646, 6.864, 12.006], [10.174, 8.018, 9.309], [2.84, 0.45, 9.398], [8.635, 5.38, 7.64], [1.447, 2.0, 5.771], [7.296, 9.604, 10.609], [6.244, 2.193, 10.869], [6.168, 7.612, 16.564], [9.458, 3.838, 12.715], [9.892, 2.426, 10.224], [1.71, 0.561, 5.05], [4.295, 3.114, 9.388], [5.422, 8.003, 12.602], [3.375, 7.465, 6.008], [9.518, 6.581, 5.43], [6.447, 2.983, 12.344], [7.717, 8.217, 6.105], [4.528, 5.698, 9.226], [3.365, 7.484, 7.634], [2.111, 4.739, 6.154], [1.511, 8.401, 11.393], [8.258, 4.146, 8.615], [6.875, 0.624, 7.165], [3.033, 4.495, 7.449], [9.944, 7.774, 7.718], [5.012, 8.703, 16.962], [10.291, 2.754, 11.77], [5.924, 9.937, 6.617], [8.842, 2.826, 7.864], [9.774, 9.52, 9.685], [4.935, 7.755, 5.553], [0.576, 4.932, 6.652], [10.242, 9.147, 5.524], [1.221, 7.894, 9.867], [8.34, 10.316, 9.671], [5.839, 2.611, 9.348], [5.98, 1.523, 8.157], [9.376, 6.986, 10.341], [4.351, 8.534, 11.587], [9.219, 3.948, 9.901], [8.378, 7.361, 12.807], [1.67, 0.915, 8.381], [10.326, 1.927, 5.894], [8.086, 10.448, 8.01], [2.434, 4.578, 10.235], [2.916, 7.831, 11.96], [6.197, 4.214, 19.035], [10.138, 6.477, 18.126], [1.374, 4.762, 23.945], [1.231, 10.293, 18.161], [8.38, 6.207, 22.415], [8.395, 1.112, 20.12], [6.918, 9.469, 18.771], [10.229, 7.66, 19.711], [10.214, 1.228, 18.118], [1.298, 1.064, 20.232], [6.623, 2.371, 21.939], [10.199, 2.564, 19.772], [1.368, 2.318, 23.882], [2.158, 5.183, 16.219], [3.123, 3.614, 23.521], [1.357, 6.431, 20.287], [6.624, 3.621, 23.526], [3.314, 3.596, 18.349], [4.878, 10.012, 23.942], [2.786, 3.501, 15.514], [10.121, 7.614, 21.924], [3.178, 7.647, 19.821], [9.685, 9.204, 18.47], [1.529, 8.845, 19.521], [8.354, 0.24, 18.168], [5.068, 10.446, 18.035], [6.628, 10.341, 22.128], [8.38, 10.019, 23.939], [6.727, 2.558, 19.876], [3.128, 5.085, 22.13], [1.395, 3.575, 20.064], [6.416, 7.786, 19.813], [10.124, 10.34, 22.118], [1.462, 2.218, 16.015], [3.122, 2.364, 21.934], [4.793, 3.434, 15.956], [4.878, 0.955, 22.419], [10.127, 8.868, 23.508], [1.375, 0.952, 22.407], [10.116, 2.368, 21.928], [5.255, 0.654, 16.17], [2.552, 4.059, 13.607], [8.323, 6.825, 20.183], [8.376, 2.326, 23.891], [4.878, 6.203, 22.418], [7.694, 3.654, 16.652], [3.129, 8.866, 23.512], [6.638, 7.619, 21.933], [3.131, 7.612, 21.929], [3.129, 10.337, 22.121], [4.872, 4.764, 23.95], [10.156, 3.805, 18.054], [3.219, 6.579, 18.184], [1.377, 7.571, 23.877], [4.895, 1.497, 20.243], [2.981, 2.227, 19.75], [6.444, 2.206, 15.884], [8.387, 7.575, 23.89], [6.626, 5.092, 22.136], [8.494, 3.662, 20.069], [8.375, 0.959, 22.413], [1.376, 6.198, 22.411], [3.234, 3.714, 11.883], [4.87, 2.321, 23.895], [3.12, 0.635, 18.33], [4.882, 7.572, 23.888], [8.377, 4.769, 23.946], [10.126, 5.085, 22.125], [4.643, 8.994, 19.654], [6.632, 8.869, 23.518], [10.123, 3.615, 23.517], [1.378, 10.012, 23.932], [4.838, 5.056, 17.609], [9.844, 7.763, 15.881], [8.26, 0.918, 16.212], [8.272, 5.017, 18.377], [1.506, 5.048, 18.406], [9.806, 2.617, 16.188], [1.339, 9.242, 16.548], [7.43, 8.25, 15.82], [4.915, 6.486, 20.327], [6.478, 2.08, 13.684], [3.115, 7.6, 15.49], [7.145, 9.724, 13.309], [5.197, 4.057, 12.216], [6.573, 1.489, 18.141], [5.329, 6.422, 15.854], [6.628, 6.796, 17.993], [6.707, 6.319, 11.179], [9.617, 3.524, 14.242]]}, "structure_after_r2SCAN": {"cell_angstrom": [10.5, 10.5, 29.0], "elements": "Si O Si O O O O O O Si O O O O Si Si O Si O Si O O O O Si O Si Si O O Si O O Si Si Si O O O Si O Si O O O Si Si Si Si O O O O O O O O O O O Si Si O O Si O O Si O O O O O O O Hf Hf O O Hf O O O Hf O O Hf O Hf O O Hf O Hf O O Hf Hf O O Hf O O Hf O O O O Hf Hf Hf O O O O O Hf O Hf O O O O O O O O Hf Hf O O O Hf Hf Hf O O O O O O Hf Hf O Y Ba O Y Y Y O O O O Ba Ba O O O O Ba O", "tags": "000101000011010100011110011110011111011001010010000110010001110111100011112121111121212121212111112212112121222211122122222112111221221212221222111111111111111111", "positions_angstrom": [[9.522, 5.212, 6.273], [1.116, 10.161, 7.483], [8.882, 2.516, 6.266], [1.562, 10.036, 11.467], [2.77, 6.05, 5.44], [7.784, 3.921, 12.112], [8.828, 3.955, 5.489], [6.67, 3.954, 8.839], [2.35, 8.626, 5.558], [1.227, 9.735, 5.893], [0.381, 7.838, 12.368], [10.036, 5.35, 12.151], [7.623, 1.512, 5.999], [4.58, 8.157, 10.0], [9.323, 7.994, 6.212], [3.438, 4.486, 9.003], [2.025, 3.406, 5.178], [4.542, 7.228, 8.723], [2.175, 1.933, 7.228], [2.851, 0.424, 11.011], [8.686, 1.334, 10.186], [0.611, 1.79, 9.296], [2.87, 1.859, 11.652], [5.944, 7.46, 7.904], [6.15, 8.318, 6.524], [4.165, 10.15, 11.574], [9.62, 6.885, 11.937], [10.152, 8.053, 9.294], [2.843, 0.432, 9.378], [8.635, 5.38, 7.64], [1.447, 2.0, 5.771], [7.257, 9.602, 10.57], [6.194, 2.199, 10.807], [5.617, 7.6, 16.053], [9.421, 3.894, 12.547], [9.88, 2.411, 10.18], [1.71, 0.561, 5.05], [4.264, 3.121, 9.318], [5.385, 7.993, 12.555], [3.375, 7.465, 6.008], [9.518, 6.581, 5.43], [6.376, 3.078, 12.2], [7.717, 8.217, 6.105], [4.514, 5.706, 9.236], [3.365, 7.484, 7.634], [2.111, 4.739, 6.154], [1.482, 8.427, 11.35], [8.258, 4.146, 8.615], [6.875, 0.624, 7.165], [3.033, 4.495, 7.449], [9.944, 7.774, 7.718], [4.436, 8.673, 16.428], [10.268, 2.738, 11.723], [5.924, 9.937, 6.617], [8.842, 2.826, 7.864], [9.768, 9.555, 9.677], [4.935, 7.755, 5.553], [0.576, 4.932, 6.652], [10.242, 9.147, 5.524], [1.199, 7.914, 9.829], [8.318, 10.321, 9.667], [5.801, 2.632, 9.302], [5.98, 1.523, 8.157], [9.322, 7.039, 10.295], [4.316, 8.539, 11.561], [9.255, 3.949, 9.866], [8.381, 7.335, 12.803], [1.67, 0.915, 8.381], [10.326, 1.927, 5.894], [8.086, 10.448, 8.01], [2.382, 4.591, 10.208], [2.877, 7.833, 11.918], [5.673, 4.251, 18.565], [9.627, 6.518, 17.68], [0.842, 4.856, 23.433], [0.776, 10.47, 17.383], [7.848, 6.301, 21.903], [7.841, 1.143, 19.651], [6.383, 9.465, 18.236], [9.728, 7.786, 19.182], [9.646, 1.252, 17.724], [0.812, 1.131, 19.734], [6.091, 2.465, 21.427], [9.696, 2.615, 19.315], [0.836, 2.412, 23.37], [1.478, 4.997, 15.822], [2.591, 3.708, 23.009], [0.837, 6.567, 19.789], [6.092, 3.715, 23.013], [2.72, 3.553, 17.712], [4.346, 10.106, 23.43], [2.291, 3.272, 15.511], [9.589, 7.708, 21.412], [2.613, 7.76, 19.292], [9.139, 9.209, 17.851], [1.025, 8.944, 18.803], [7.842, 0.234, 17.716], [4.561, 10.416, 17.477], [6.096, 10.435, 21.616], [7.848, 10.113, 23.427], [6.204, 2.589, 19.383], [2.596, 5.179, 21.618], [0.916, 3.634, 19.593], [5.877, 7.818, 19.314], [9.592, 10.434, 21.606], [0.993, 1.834, 15.939], [2.59, 2.458, 21.422], [4.347, 3.458, 15.646], [4.346, 1.049, 21.907], [9.595, 8.962, 22.996], [0.843, 1.046, 21.895], [9.584, 2.462, 21.416], [4.787, 0.642, 15.618], [2.356, 3.887, 13.553], [7.801, 6.905, 19.671], [7.844, 2.42, 23.379], [4.346, 6.297, 21.906], [7.288, 3.667, 16.256], [2.597, 8.96, 23.0], [6.106, 7.713, 21.421], [2.599, 7.706, 21.417], [2.597, 10.431, 21.609], [4.34, 4.858, 23.438], [9.658, 3.854, 17.642], [2.664, 6.623, 17.672], [0.845, 7.665, 23.365], [4.365, 1.582, 19.759], [2.457, 2.245, 19.255], [5.961, 2.263, 15.58], [7.855, 7.669, 23.378], [6.094, 5.186, 21.624], [7.964, 3.693, 19.594], [7.843, 1.053, 21.901], [0.844, 6.292, 21.899], [3.162, 3.734, 11.884], [4.338, 2.415, 23.383], [2.67, 0.651, 17.82], [4.35, 7.666, 23.376], [7.845, 4.863, 23.434], [9.594, 5.18, 21.613], [4.125, 9.046, 19.138], [6.1, 8.963, 23.006], [9.591, 3.709, 23.005], [0.846, 10.106, 23.42], [4.318, 5.148, 17.209], [9.305, 7.722, 15.433], [7.799, 0.893, 15.766], [7.771, 5.084, 17.955], [0.951, 5.126, 17.981], [9.32, 2.606, 15.878], [0.832, 9.262, 15.904], [6.883, 8.27, 15.356], [4.363, 6.54, 19.79], [6.322, 2.153, 13.499], [2.508, 7.417, 14.994], [6.884, 9.944, 13.303], [5.139, 4.153, 12.095], [6.038, 1.496, 17.65], [4.81, 6.378, 15.364], [6.09, 6.817, 17.491], [6.663, 6.375, 11.186], [9.548, 3.647, 14.079]]}, "run_times": ["melt and quench of 2 cells with the learned potential PET-MAD, 64 runs (162 atoms): 2,029 to 4,530 s each on 4 vCPUs (AMD EPYC, Intel Xeon).", "r²SCAN relaxation, 128 runs (162 atoms): 105 to 1,453 s each on 16 vCPUs (AMD EPYC, Intel Xeon).", "HSE06 single point, 4 runs (162 atoms): 361 to 460 s each on 16 vCPUs (AMD EPYC)."]}